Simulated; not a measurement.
{"step": "(Cp)* → cyclo[CCHCHCHCH]* + H*", "abbreviations": {"Cp": "cyclopentadienyl, C5H5"}, "face": "tetragonal MoSi₂(112)", "about": "Part of a network of reactions for the thermal atomic layer deposition of MoSi2 on itself. The slab was cut from the crystal at rev-vdW-DF2's lattice (a = 3.215, c = 7.867 Å), and is 8.3 Å thick, with its lowest 57% of atoms held and Si outermost. In rev-vdW-DF2 it had the lowest surface energy of 19 endings of 9 low-index faces that aren't polar, each in its smallest cell, at chemical potentials midway between those of the film's equilibria with its two neighbouring solids. In rev-vdW-DF2's tests of this slab with Cl, CO and an adatom, a finer k-mesh than the energies' moved an energy of adsorption by up to 0.02 eV (1.8%), a wider cell (where the site was the same) by 0.03 eV (2.3%), and more held layers by 0.09 eV (7.4%), where the percentages are of those energies' mean size. Its outer atoms shift off their symmetric places, in patterns that lie within 0.02 eV a cell of one another. The film is taken to be this form of the crystal, though it may grow in another, or be amorphous.", "method": "Plane-wave PAW DFT in our DFT code. rev-vdW-DF2 made the structures and vibrations, from starts that learned potentials proposed, and r²SCAN+rVV10, optB88-vdW and RPBE are single points on those structures. optB88-vdW is close kin to rev-vdW-DF2, so their agreement shows little, and RPBE has no dispersion, so it binds large fragments too weakly. A star marks what is adsorbed. Each fragment is alone in its cell on a clean face, where a film that grows is crowded and rough. Energies are electronic, with no zero-point energy unless they say so. The slab is Mo24Si60, with its lowest 48 atoms held, in a cell of 1.24 nm² by 27.5 Å, with a dipole correction. Its k-mesh is 2×2 shifted for structures and 3×3 for energies, which are extrapolated from a Gaussian smearing of 0.2 eV. Each energy had a search for lower electronic states. rev-vdW-DF2's also tested for a magnet, and the other methods have spin only where it found one. Wavenumbers are with the slab held still, so by the reduced mass the stretch of a bond to one of its atoms is too low, by up to about half where that atom is much the lighter. Reactants and products are each at their lowest found, and apart, from runs that aren't among those timed here. Atoms count as bonded within 1.22 times the sum of their covalent radii plus 0.1 Å, and hollows of different stacking aren't told apart.", "search": "The learned potential PET-MAD began 18 scans and 40 guesses with the bonds half made, and refined the lowest, which it also tried at 24 other places. Another learned potential climbed from 32 copies of the lowest tops. DFT tried 4 of the lowest paths, and a lower one may exist. Moves between sites and conformers are taken to be faster than the step. One calculator jumped between all these structures, which is the likely cause of any warning on its trajectory's energy.", "known_errors": ["Against 15 barriers of small molecules on Ru, Rh, Ir and NiAl, derived from measurements (three are those of functionals that match molecular beams, one of them RPBE), the mean absolute error was 0.41 eV (46% of the mean size) in rev-vdW-DF2, 0.50 (55%) in r²SCAN+rVV10, 0.35 (39%) in optB88-vdW and 0.16 (18%) in RPBE. On average rev-vdW-DF2 put the 7 from the gas 0.56 eV (77%) too low, the 5 splittings on the surface 0.29 eV (31%) too low and the 3 recombinations 0.28 eV (22%) too high. In rev-vdW-DF2, 29 differences between them of over 0.2 eV (0.87 on average) were 58% off, and 86% had the right sign. So rev-vdW-DF2 missed our pass mark (0.2 eV and 25%, with differences under 50% off and 85% right in sign). RPBE met it. Trends between faces are barely tested. No measured case had a halogen, a precursor or a large ligand, or was on Mo or a silicide.", "A random 162 steps were searched again on PET-MAD alone, about three times as hard and from another seed. In rev-vdW-DF2 its top was over 0.1 eV lower (about 14% of a typical barrier) in 24, and that much higher in 11. Only 10 of the lower ones were converged saddles that lead to the products, and those were at most 0.5 eV lower.", "As a test of the program alone, VASP made r²SCAN+rVV10 single points on the same structures for 1099 steps of smaller fragments without spin. Its barriers differed from our DFT code's by a mean 0.004 eV (0.6% of their mean size), and by at most 0.03."], "outcome": "The top is a saddle that was converged on DFT's forces, with a negative curvature along its mode. DFT relaxations from its two sides gave the structures before and after it. Those could stop at 0.05 eV/Å, so either may be a shelf and no true minimum.", "top_above_the_reactants_eV": {"rev-vdW-DF2": 1.48, "r²SCAN+rVV10": 1.57, "optB88-vdW": 1.52, "RPBE": 1.42, "range": "0.15 eV, 10% of their mean size (0.09 eV without RPBE)"}, "reaction_energy_eV": {"rev-vdW-DF2": -0.09, "r²SCAN+rVV10": -0.15, "optB88-vdW": -0.03, "RPBE": 0.04, "range": "0.19 eV, of values near zero (0.12 eV without RPBE)", "signs": "differ, but only by RPBE's"}, "rates": {"about": "By transition-state theory, at kT/h over the highest in free energy of the top and the two sides, with no tunnelling, diffusion or count of equivalent paths. Where two fragments meet, a constant is per site, and is to be multiplied by both coverages. The adsorbate's atoms vibrate harmonically on a rigid slab, with imaginary modes and those under 50 cm⁻¹ raised to that, which understates the entropy of what is loosely bound.", "°C": [200, 300, 400], "forward": {"rev-vdW-DF2_zero_point_change_to_the_top_eV": -0.19, "rev-vdW-DF2_prefactor_over_the_top_at_300_°C_per_s": "6.2e+13", "log10_rate_constant_per_s": {"rev-vdW-DF2": [-0.1, 2.4, 4.2], "r²SCAN+rVV10": [-1.1, 1.6, 3.5], "optB88-vdW": [-0.5, 2.1, 3.9], "RPBE": [0.5, 2.9, 4.6], "range": [1.6, 1.3, 1.1], "range_without_RPBE": [1.0, 0.8, 0.7]}}, "backward": {"rev-vdW-DF2_zero_point_change_to_the_top_eV": -0.07, "rev-vdW-DF2_prefactor_over_the_top_at_300_°C_per_s": "2.2e+13", "log10_rate_constant_per_s": {"rev-vdW-DF2": [-2.7, 0.1, 2.1], "r²SCAN+rVV10": [-4.3, -1.2, 1.0], "optB88-vdW": [-2.4, 0.4, 2.3], "RPBE": [-0.7, 1.8, 3.5], "range": [3.6, 3.0, 2.5], "range_without_RPBE": [1.9, 1.6, 1.3]}}}, "in_rev-vdW-DF2": {"apart": {"(Cp)*": "C to 1 Si (×3)", "cyclo[CCHCHCHCH]*": "C to 1 Mo and 1 Si; C to 1 Si; C to 1 Mo", "H*": "H to 1 Si"}, "along_the_path": {"before": {"eV_against_the_top_on_the_structures_mesh": -1.42, "parting_C3–H4_Å": 1.09, "bonded": "C to 1 Si"}, "top": {"eV_against_the_top_on_the_structures_mesh": 0.0, "parting_C3–H4_Å": 1.54, "bonded": "C to 1 Si (×2); H to 1 Si"}, "after": {"eV_against_the_top_on_the_structures_mesh": -1.32, "parting_C3–H4_Å": 3.8, "bonded": "C to 1 Si; C to 1 Mo and 1 Si; H to 1 Si; C to 1 Mo"}}, "at_the_top": {"bonds_to_the_slab_Å": {"C1–Si(s)": [2.03], "C3–Si(s)": [1.93], "H4–Si(s)": [1.72]}, "own_bonds_Å": {"C1–C3": 1.51, "C3–C5": 1.42, "C5–C7": 1.42, "C1–C9": 1.46, "C7–C9": 1.38}, "bader_charge_e": -1.23, "bader_charges_e": {"C1": -0.48, "C3": -0.64, "C5": -0.04, "C7": -0.02, "C9": -0.05}, "work_function_eV": {"clean": 4.58, "with_it": 4.26}, "largest_move_of_a_slab_atom_Å": 0.45, "wavenumbers_cm-1": "1172i 81 103 164 172 246 364 551 642 726 798 808 813 854 880 904 957 994 1054 1085 1139 1177 1214 1313 1372 1460 3019 3086 3109 3126", "structure_Å": "C1 0.00 0.00 1.77; H2 0.64 0.89 1.80; C3 -1.45 0.19 1.40; H4 -2.07 1.61 1.38; C5 -2.17 -0.65 2.29; H6 -3.24 -0.84 2.22; C7 -1.29 -1.26 3.22; H8 -1.60 -1.94 4.01; C9 0.00 -0.87 2.94; H10 0.89 -1.13 3.52; Si(s) 0.70 -0.89 0.08; Si(s) -2.00 -0.17 -0.42; Si(s) -2.76 2.58 0.15"}}, "notes_on_the_results": {"doubts": ["(Cp)* moves an atom of the slab by 1.29 Å, so it doesn't simply lie on the face as that was cut."]}, "run_times": ["a search for a fragment's poses with the learned potential PET-MAD (94 atoms): 641 s on 16 vCPUs (AMD EPYC).", "a search for a step's saddles with the learned potential PET-MAD (94 atoms): 1,551 s on 16 vCPUs (Intel Xeon).", "rev-vdW-DF2 search for a saddle and its ends in our DFT code, with the learned potential PET-MAD choosing the steps, 2 runs (94 atoms): 1,308 to 1,341 s each on 16 vCPUs (Intel Xeon).", "rev-vdW-DF2 relaxation of a slab in our DFT code (84 atoms): 23 s on 16 vCPUs (AMD EPYC).", "rev-vdW-DF2 single point on a slab in our DFT code, with a search for lower electronic states, 3 runs (84 to 94 atoms): 18 to 285 s each on 16 vCPUs (AMD EPYC).", "r²SCAN+rVV10 single point on a slab in our DFT code, with a search for lower electronic states, 2 runs (84 to 94 atoms): 120 to 123 s each on 16 vCPUs (AMD EPYC).", "optB88-vdW single point on a slab in our DFT code, with a search for lower electronic states, 2 runs (84 to 94 atoms): 34 to 38 s each on 16 vCPUs (AMD EPYC).", "RPBE single point on a slab in our DFT code, with a search for lower electronic states, 2 runs (84 to 94 atoms): 23 to 135 s each on 16 vCPUs (AMD EPYC, Intel Xeon).", "searches for saddles and their ends with a learned potential, and not DFT (94 atoms): 9 s on one shared H100.", "rev-vdW-DF2 force constants of an adsorbate by finite differences in our DFT code, 2 runs (94 atoms): 382 to 385 s each on 16 vCPUs (AMD EPYC)."]}